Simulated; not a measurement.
{"title": "Oxidant's insertion, on α-cristobalite SiO₂(101) with 4.9 single silanols per nm²: first SiMe(NMe₂)₃ binds at O–H and loses NMe₂ as HNMe₂; and in this step O₃ enters the grafted atom's bond to Me", "sort": "oxidant's insertion", "process": "Steps of this sort occur in a co-reactant's half-cycle of atomic layer deposition. These molecules and this surface are one of many combinations that were calculated for comparison, and need not be a working process.", "equation": "O–SiMe(NMe₂)₂* + O₃ → O–Si(NMe₂)₂(OOOMe)*", "notation": "A star marks what is bound to the surface. The atoms before a grafted atom count the surface's hydrogens that its ligands have taken, and it may be bonded to more. Me is methyl and NMe₂ is dimethylamido.", "surface": "α-cristobalite SiO₂(101) with 4.9 single silanols per nm², carrying the product of O–H* + SiMe(NMe₂)₃ → O–SiMe(NMe₂)₂* + HNMe₂. Its Si atom is bonded to one O of the face's own", "molecules": ["SiMe(NMe₂)₃, tris(dimethylamino)(methyl)silane", "O₃, ozone"], "series": [{"series": "on α-cristobalite SiO₂(101) with 4.9 single silanols per nm²: first MMe(NMe₂)₃ binds at O–H and loses NMe₂ as HNMe₂; and in this step O₃ enters the grafted atom's bond to Me", "what_changes": "the central atom M", "here": "Si"}, {"series": "on α-cristobalite SiO₂(101) with 4.9 single silanols per nm²: first Si(NMe₂)₃L binds at O–H and loses NMe₂ as HNMe₂; and in this step O₃ enters the grafted atom's bond to L", "what_changes": "the ligand L", "here": "Me"}, {"series": "on α-cristobalite SiO₂(101) with 4.9 single silanols per nm²: first a precursor of Si binds at O–H and loses NMe₂ as HNMe₂; and in this step O₃ enters the grafted atom's bond to Me", "what_changes": "the rest of the precursor", "here": "SiMe(NMe₂)₃"}], "method": {"slab": "The slab was cut from the bulk crystal, with two sheets of tetrahedra. Its lowest layers are held at the bulk's places, and their cut bonds are capped with H. Its top was annealed with the learned potential PET-MAD-S 1.6, and r²SCAN+rVV10 then chose among several forms. The cell has r²SCAN+rVV10's own lattice constants. For this record DFT relaxed all but the 40 held atoms of the slab's 134 (Si₃₃C₅H₃₀N₂O₆₄), in a periodic cell of 12.86 by 12.86 Å at 99° (1.63 nm²) that is 25 Å high.", "dft": "Plane-wave PAW DFT in our DFT code, with a cutoff of 540 eV (around which the plane waves fade out), the Γ point alone, Gaussian smearing of 0.01 eV and a dipole correction. Each gas is one molecule in a box, at the same cutoff. Structures were converged on r²SCAN+rVV10's own forces, to 0.03 eV/Å unless a doubt says otherwise, by our optimiser, in which a learned potential only chooses the next point. Each energy is then a single point with a search for lower electronic states, magnetic ones included. The values in HSE06-D3(BJ), rev-vdW-DF2, RPBE and ωB97M-V are such single points on r²SCAN+rVV10's structures, and not those methods' own minima or saddles. RPBE has no dispersion term, so can put a state that dispersion binds, as it does a large adsorbed molecule, far too high.", "search": "Paths were searched with the potential PET-MAD (PET-MAD-S 1.6, learned from r²SCAN without spin), with D3(BJ) added. From 1 choice of reacting atoms it relaxed 240 poses with the bonds half made, tried to climb from 0 of them to saddles, and drove the bonds from 78 other starts, and found 0 paths. A second learned potential made 64 further searches for saddles and relaxed 200 poses of the adsorbed gas. A path, or another reaction altogether, may exist.", "zero_point_terms": "They are harmonic, from the vibrations of 11 atoms at and around the reacting bonds, with all the others held. Each is for r²SCAN+rVV10's own states, and needn't suit a method whose value is between others."}, "known_errors": ["This sort of step hasn't been checked against measurements. Where 17 of our saddles' energies from the gas were set against experiments, mostly for small molecules on silicon and metals, r²SCAN+rVV10 was off by 0.38 eV on average (70% of their mean size), and too low in 16. On the same structures the error was 0.30 eV (55%) in rev-vdW-DF2, 0.28 eV (51%) in RPBE.", "In 97 random steps of this kind, searched with one potential, a second search with twice the tries found a path more than 0.1 eV lower, or one with no barrier, in 16, where barriers averaged 0.9 eV. Three slower ones hadn't ended, and neither search can find a mechanism that wasn't among its routes.", "On our structures, mostly of non-metals, VASP's single points repeated 133 of r²SCAN+rVV10's barriers to 0.008 eV on average (1% of their mean size), and 159 reaction energies to 0.012 eV (1%). A finer k-mesh moved such values by under 0.01 eV on average (under 1%), and by 0.17 eV at most.", "Energies are electronic ones, extrapolated to no smearing, with no zero-point, thermal or entropy terms and no spin–orbit coupling. They hold for this slab and coverage, and the slab's size wasn't varied for this case."], "doubts": ["Ozone is partly a diradical, which one determinant describes poorly, so its barriers are less sure than the others'."], "reacting_bonds": {"where_the_product's_search_began": "with an end oxygen going to each atom", "bonds_to_form": ["Si112–O135", "C113–O137"], "bonds_to_break": ["Si112–C113"]}, "outcome": "No path for this step was found, so the barrier is unknown. One search ended thus: “The search with the potential found no path.” The surface after the step is the product that the potential put first, relaxed by DFT. The lowest product found is another.", "values": [{"quantity": "barrier", "definition": "No path was found.", "eV": null}, {"quantity": "reaction energy", "definition": "The energy of the surface after the step less that of the reactants apart. It's negative where the step releases energy.", "eV": {"r²SCAN+rVV10": -3.03, "HSE06-D3(BJ)": -2.96, "rev-vdW-DF2": -2.71, "RPBE": -2.07, "ωB97M-V": -3.27}, "agreement": "The slab's 4 methods with dispersion agree on the sign, and span 0.56 eV, or 18% of r²SCAN+rVV10's value. RPBE, without dispersion, has the same sign as r²SCAN+rVV10.", "zero_point_term_to_add_eV": {"r²SCAN+rVV10": 0.15}}, {"quantity": "reaction energy to the lowest product found", "definition": "The same equation's energy, to the lowest product of a separate search over sites and conformers, which a learned potential proposed and DFT relaxed. No path to that product was calculated. This case's series take this value. Its route or site, before it relaxed: with an end oxygen going to each atom. In it Si112 is bonded to O105, N118, O135 and N127; C113 is bonded to H115, H116, H114 and O137; O135 is bonded to O136 and Si112; O137 is bonded to O136 and C113.", "eV": {"r²SCAN+rVV10": -3.12, "HSE06-D3(BJ)": -3.04, "rev-vdW-DF2": -2.8, "RPBE": -2.21, "ωB97M-V": -3.36}, "agreement": "The slab's 4 methods with dispersion agree on the sign, and span 0.56 eV, or 18% of r²SCAN+rVV10's value. RPBE, without dispersion, has the same sign as r²SCAN+rVV10."}], "states": {"about": "All of these are r²SCAN+rVV10's, unless a key names another method. An atom's number is its place in the cell, and a bonded neighbour is any atom within about 1.3 times the sum of the covalent radii, which at a saddle can be a mere contact. Energies count from the surface before the step, with any arriving gas far away. Stiff vibrations are the harmonic ones above 1300 cm⁻¹, of the atoms around the reacting bonds alone. Atoms' moments are Hirshfeld's. A slab's gap and edges are those of the whole thin slab at its k-points, surface states and underside included, so they aren't the material's own. Where a molecule has no bound empty level, its LUMO is a state of its box. The dipole is the whole cell's, and is positive where its positive end is on top.", "in_order": [{"state": "the surface before the step", "is": "a minimum", "lengths_Å": {"Si112–C113": 1.85}, "stiff_vibrations_per_cm": [1452, 1455, 3024, 3100, 3106], "bonded_neighbours_Å": {"Si112": "O105 1.63, N118 1.70, N127 1.76, C113 1.85", "C113": "H116 1.09, H114 1.09, H115 1.09, Si112 1.85"}, "bader_charges_e": {"Si112": 3.18, "C113": -0.78}, "gap_eV": {"r²SCAN+rVV10": 4.14, "HSE06-D3(BJ)": 4.96}, "band_edges_from_the_vacuum_eV": {"r²SCAN+rVV10": {"highest_filled": -5.1, "lowest_empty": -0.97}, "HSE06-D3(BJ)": {"highest_filled": -5.79, "lowest_empty": -0.82}}, "dipole_e_Å": 0.49}, {"state": "the arriving gas", "is": "a molecule of O₃", "bonded_neighbours_Å": {"O135": "O136 1.27", "O137": "O136 1.27"}, "bader_charges_e": {"O135": -0.1, "O137": -0.1}, "moments_muB": {"molecule": 0.0, "O135": 0.34, "O137": -0.34}, "homo_lumo_gap_eV": {"r²SCAN+rVV10": 2.37, "HSE06-D3(BJ)": 4.42}}, {"state": "the surface after the step", "is": "a minimum", "energy_eV": -3.03, "lengths_Å": {"Si112–O135": 1.68, "C113–O137": 1.43, "Si112–C113": 4.33}, "stiff_vibrations_per_cm": [1435, 1451, 1494, 3026, 3113, 3149], "bonded_neighbours_Å": {"Si112": "O105 1.62, O135 1.68, N118 1.69, N127 1.74", "C113": "H116 1.09, H114 1.09, H115 1.09, O137 1.43", "O135": "O136 1.48, Si112 1.68", "O137": "O136 1.40, C113 1.43"}, "bader_charges_e": {"Si112": 3.27, "C113": 0.5, "O135": -0.87, "O137": -0.52, "sum over the atoms from the gas": -1.46}, "gap_eV": {"r²SCAN+rVV10": 3.86, "HSE06-D3(BJ)": 5.24}, "band_edges_from_the_vacuum_eV": {"r²SCAN+rVV10": {"highest_filled": -5.43, "lowest_empty": -1.57}, "HSE06-D3(BJ)": {"highest_filled": -6.14, "lowest_empty": -0.9}}, "dipole_e_Å": 0.39}]}, "structures": {"about": "Positions in Å of the reacting groups and the atoms that hold them, with the vacuum along +z. The slab is periodic in its plane, so two bonded atoms may be printed a cell apart. The minima and saddles are r²SCAN+rVV10's.", "the surface before the step": "O105 4.85 11.59 14.18; Si112 4.34 11.88 15.71; C113 4.11 13.69 16.00; H114 3.26 14.10 15.44; H115 5.01 14.21 15.68; H116 3.95 13.93 17.05; N118 5.52 11.17 16.72; N127 2.77 11.09 15.84", "the surface after the step": "O105 4.82 11.60 14.20; Si112 4.32 11.55 15.74; C113 4.31 15.88 15.65; H114 4.80 16.27 16.54; H115 3.28 15.60 15.84; H116 4.35 16.62 14.85; N118 5.53 10.76 16.61; N127 2.77 10.79 15.89; O135 3.92 13.09 16.29; O136 5.20 13.84 16.18; O137 5.04 14.77 15.13"}, "run_times": ["search for the lowest product with the learned potential PET-MAD and D3(BJ), 2 runs (137 to 144 atoms): 678 to 697 s each on 16 vCPUs (AMD EPYC, Intel Xeon).", "first guesses at the step's saddles with the learned potential PET-MAD and D3(BJ), 3 runs (137 to 144 atoms): 424 to 770 s each on 16 vCPUs (AMD EPYC, Intel Xeon).", "relaxations with a learned potential, and not DFT, 4 runs (134 to 137 atoms): 27 to 64 s each on one shared H100.", "checks of the proposed structures with the learned potential PET-MAD and D3(BJ), 4 runs (137 to 144 atoms): 34 to 273 s each on 8 vCPUs (AMD EPYC, Intel Xeon).", "r²SCAN+rVV10 relaxation in our DFT code, with the learned potential PET-MAD choosing the steps, 14 runs (112 to 137 atoms): 32 to 874 s each on 16 vCPUs (AMD EPYC, Intel Xeon).", "r²SCAN+rVV10 single point in our DFT code, with a search for lower electronic states, 14 runs (112 to 137 atoms): 43 to 642 s each on 16 vCPUs (AMD EPYC, AMD EPYC 9755, Intel Xeon, Intel Xeon 6975P-C, Intel Xeon Platinum 8488C).", "r²SCAN+rVV10 relaxation of a molecule in our DFT code, with the learned potential PET-MAD choosing the steps (32 atoms): 32 s on 16 vCPUs (AMD EPYC).", "r²SCAN+rVV10 single point of a molecule in our DFT code, with a search for lower electronic states (32 atoms): 39 s on 16 vCPUs (AMD EPYC).", "search for the step's paths with the learned potential PET-MAD and D3(BJ), 2 runs (137 atoms): 16,864 to 27,242 s each on 16 vCPUs (AMD EPYC).", "searches for saddles and their ends with a learned potential, and not DFT, 3 runs (137 atoms): 58 to 1,448 s each on one shared H100.", "turning groups about their bonds, with no energies: 3 s on 4 vCPUs (Intel Xeon).", "r²SCAN+rVV10 relaxation of a molecule in our DFT code, with the learned potential PET-MAD choosing the steps, 2 runs (3 atoms): 18 to 55 s each on 8 vCPUs (AMD EPYC).", "r²SCAN+rVV10 single point of a molecule in our DFT code, with a search for lower electronic states, 2 runs (3 atoms): 31 to 55 s each on 8 vCPUs (AMD EPYC).", "r²SCAN+rVV10 search for saddles and their ends in our DFT code, with the learned potential PET-MAD choosing the steps (137 atoms): 23,324 s on 16 vCPUs (Intel Xeon).", "rev-vdW-DF2 single point in our DFT code, with a search for lower electronic states, 4 runs (134 to 137 atoms): 72 to 187 s each on 16 vCPUs (AMD EPYC, AMD EPYC 9755, Intel Xeon).", "RPBE single point in our DFT code, with a search for lower electronic states, 4 runs (134 to 137 atoms): 27 to 136 s each on 16 vCPUs (AMD EPYC, Intel Xeon 6975P-C).", "HSE06-D3(BJ) single point in our DFT code, with a search for lower electronic states, 4 runs (134 to 137 atoms): 18 to 20 s each on one H100.", "ωB97M-V single point in our DFT code, with a search for lower electronic states, 4 runs (134 to 137 atoms): 32 to 35 s each on one H100.", "rev-vdW-DF2 single point of a molecule in our DFT code, with a search for lower electronic states (3 atoms): 19 s on 8 vCPUs (AMD EPYC).", "RPBE single point of a molecule in our DFT code, with a search for lower electronic states (3 atoms): 10 s on 8 vCPUs (AMD EPYC).", "HSE06-D3(BJ) single point of a molecule in our DFT code, with a search for lower electronic states (3 atoms): 12 s on 8 vCPUs (AMD EPYC).", "ωB97M-V single point of a molecule in our DFT code, with a search for lower electronic states (3 atoms): 31 s on 8 vCPUs (AMD EPYC).", "r²SCAN+rVV10 force constants by finite differences in our DFT code, 3 runs (134 to 137 atoms): 367 to 7,842 s each on 16 vCPUs (AMD EPYC, AMD EPYC 9755, Intel Xeon).", "r²SCAN+rVV10 force constants by finite differences in our DFT code (3 atoms): 103 s on 8 vCPUs (AMD EPYC)."]}